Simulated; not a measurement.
{"material": "amorphous Si₇₆B₂₄ oxide", "family": "silicate glasses and oxynitrides", "design": {"base": "Si", "second": "B", "second_percent": 24, "third": null, "third_percent": 0, "fourth": null, "fourth_percent": 0, "nitrogen": 0}, "nominal_atomic_percent": {"B": 8.33, "O": 65.28, "Si": 26.39}, "method": "One cell of this glass, which learned potentials quenched from the melt and DFT then relaxed. One cell's values scatter about the glass's. Springs kept the hot anions from pairing. So fast a quench leaves more disorder than a real glass has, and the composition may really crystallise or unmix. VASP then calculated the cells in r²SCAN+rVV10 at one k-point, without spin. A cell counts as relaxed if no force is over 0.15 eV/Å. A learned potential proposes how the ions follow a strain or a field, and directions in which it slides are pinned. That can leave one cell's modulus a fifth too high. The moduli are Voigt's averages, an upper bound. Neighbours are counted within 1.32 times the cation's usual distance to its three nearest anions, and their means are over the cations. The mean bond length averages each kind of bond's median. The formation energy is from the elements' crystals and molecules, whose runs had their own cutoff and k-meshes, with no correction. The electrons' responses are plain r²SCAN's. The spectrum is of independent electrons on a finer mesh, with the empty bands raised by HSE06's shift. Tauc's line is fitted where α is 30,000 to 200,000 per cm, and no gap is given where it ends well below the cells' lowest transitions. The index is at 633 nm, from ε∞ in a finite field, with that spectrum's dispersion.", "check_against_measurements": {"summary": "Against measurements on dense films and bulk glasses of oxides and oxynitrides, this method's mean error, and its root-mean-square error in a change, were: density 1% low and 5% (45 cases); Young's modulus 18% low and 21% (29 cases); index 1% high and 3% (34 cases); dielectric constant κ 3% low and 37% (76 cases); Tauc gap 13% low and 23% (31 cases, and 1 with no value). Over amorphous materials of all sorts, they were 1% high and 2% for 50 bond lengths, and 1% high and 13% for 53 coordination numbers. No formation energy or thermal conductivity was compared.", "properties": {"density": {"bar": "met", "least_change_taken_as_resolved": "12%"}, "Young's modulus": {"bar": "missed, with an error in a change of 21% (23% among films), against a bar of 11% and 64% for predicting no change", "least_change_taken_as_resolved": "26%"}, "refractive index": {"bar": "missed, with an error in a change of 4.1% among films, against a bar of 3.5% and 19% for predicting no change", "least_change_taken_as_resolved": "7%"}, "dielectric constant κ": {"bar": "missed, with an error in a change of 37% (45% among films), against a bar of 15% and 90% for predicting no change", "least_change_taken_as_resolved": "57%"}, "Tauc gap": {"bar": "missed, with an error in a change of 23%, against a bar of 9% and 39% for predicting no change", "least_change_taken_as_resolved": "26%"}, "mean bond length": {"bar": "missed, with an error in a change of 2.7% among films, against a bar of 2% and 22% for predicting no change", "least_change_taken_as_resolved": "4%"}, "mean coordination number": {"bar": "missed, with an error in a change of 13% (15% among films), against a bar of 10% and 69% for predicting no change", "least_change_taken_as_resolved": "17%"}}}, "atoms_in_the_cell": {"B": 8, "O": 64, "Si": 26}, "density_g_per_cm3": 2.275, "youngs_modulus_gpa": 74.797, "mean_coordination": 3.794, "mean_bond_length_angstrom": 1.571, "formation_energy_ev_per_atom": -2.851, "static_dielectric_constant": 3.998, "refractive_index": 1.488, "tauc_gap_ev": 7.737, "bulk_modulus_gpa": 51.136, "shear_modulus_gpa": 29.771, "electronic_dielectric_constant": 2.191, "hse06_gap_between_levels_at_gamma_ev": 6.483, "failures": [], "structure_from_the_learned_potential": {"cubic_cell_side_angstrom": 11.04, "positions_angstrom": {"B": [[6.811, 3.202, 9.49], [7.056, 9.158, 7.963], [2.678, 2.736, 8.086], [10.315, 2.098, 0.584], [1.966, 4.896, 3.493], [6.654, 8.883, 4.46], [4.046, 4.891, 7.347], [10.518, 5.672, 3.138]], "O": [[10.491, 7.524, 6.937], [2.977, 3.41, 9.236], [7.728, 5.049, 3.882], [8.832, 5.496, 6.788], [3.239, 1.519, 7.91], [4.762, 0.444, 3.773], [9.784, 4.551, 2.433], [3.048, 5.09, 2.71], [2.681, 8.011, 7.422], [4.376, 2.86, 2.31], [4.187, 0.42, 1.284], [10.868, 1.174, 5.712], [9.307, 1.307, 1.032], [8.043, 5.178, 0.508], [7.513, 7.801, 4.566], [1.456, 10.353, 1.346], [4.933, 0.541, 9.907], [1.539, 10.218, 6.317], [5.501, 8.834, 3.723], [3.91, 7.954, 9.867], [10.007, 9.699, 5.638], [8.104, 8.545, 7.316], [1.796, 3.183, 7.137], [5.609, 9.436, 0.199], [10.388, 7.957, 10.014], [10.521, 5.597, 8.751], [0.574, 10.524, 3.845], [5.676, 3.807, 10.195], [10.222, 9.82, 8.169], [4.37, 5.394, 8.586], [6.721, 10.442, 7.655], [5.633, 5.134, 1.842], [9.713, 6.66, 3.577], [9.21, 2.825, 4.417], [3.617, 10.171, 8.166], [3.607, 4.661, 0.272], [1.535, 9.135, 9.392], [6.906, 10.05, 5.109], [1.999, 4.1, 4.594], [5.75, 1.328, 6.133], [7.712, 4.189, 8.841], [0.578, 1.734, 0.602], [1.67, 6.62, 9.635], [7.68, 2.893, 2.192], [6.287, 2.33, 8.441], [10.037, 3.358, 0.109], [2.409, 1.159, 2.984], [4.583, 3.728, 6.823], [7.566, 2.468, 10.483], [2.328, 0.526, 10.143], [0.799, 5.608, 3.2], [6.053, 6.869, 10.92], [0.376, 5.227, 6.243], [10.841, 10.642, 10.468], [4.028, 9.65, 5.682], [9.484, 3.013, 7.071], [7.078, 3.623, 6.3], [3.009, 5.435, 6.642], [6.726, 0.616, 1.032], [7.434, 7.006, 2.138], [10.694, 5.832, 0.324], [6.35, 8.446, 8.875], [2.986, 9.606, 3.298], [8.312, 0.903, 6.052]], "Si": [[7.761, 1.847, 0.87], [3.989, 1.316, 2.613], [5.47, 8.197, 10.202], [10.323, 5.949, 7.175], [1.104, 0.283, 0.109], [9.568, 4.748, 0.689], [1.833, 10.667, 2.868], [4.185, 4.403, 1.767], [5.878, 2.733, 6.957], [6.893, 0.176, 6.235], [5.403, 11.036, 0.316], [8.466, 3.718, 3.324], [9.471, 1.985, 5.828], [3.548, 0.448, 9.082], [6.738, 6.019, 1.045], [2.922, 9.532, 6.852], [9.642, 8.889, 6.981], [0.078, 6.506, 9.942], [8.046, 6.641, 3.582], [1.791, 4.47, 6.167], [10.984, 9.377, 9.509], [2.528, 7.889, 9.051], [4.208, 4.31, 9.837], [0.253, 10.671, 5.418], [8.248, 4.08, 7.343], [4.343, 9.927, 4.116]]}}, "structure_relaxed_by_dft": {"cubic_cell_side_angstrom": 11.035, "positions_angstrom": {"B": [[6.807, 3.199, 9.489], [7.043, 9.156, 7.96], [2.669, 2.735, 8.091], [10.326, 2.1, 0.582], [1.975, 4.893, 3.498], [6.654, 8.876, 4.455], [4.039, 4.906, 7.357], [10.519, 5.666, 3.136]], "O": [[10.488, 7.525, 6.941], [2.97, 3.41, 9.242], [7.724, 5.051, 3.886], [8.825, 5.495, 6.77], [3.256, 1.527, 7.909], [4.766, 0.438, 3.765], [9.772, 4.55, 2.431], [3.073, 5.096, 2.736], [2.684, 7.998, 7.415], [4.382, 2.861, 2.312], [4.19, 0.426, 1.277], [10.859, 1.162, 5.721], [9.314, 1.308, 1.029], [8.039, 5.17, 0.501], [7.514, 7.795, 4.573], [1.463, 10.343, 1.334], [4.945, 0.532, 9.896], [1.536, 10.199, 6.303], [5.504, 8.825, 3.707], [3.9, 7.953, 9.868], [9.996, 9.687, 5.622], [8.096, 8.548, 7.315], [1.788, 3.186, 7.144], [5.603, 9.425, 0.206], [10.374, 7.961, 10.002], [10.503, 5.596, 8.75], [0.568, 10.522, 3.831], [5.661, 3.793, 10.187], [10.211, 9.826, 8.157], [4.348, 5.41, 8.603], [6.708, 10.442, 7.649], [5.645, 5.133, 1.847], [9.718, 6.651, 3.587], [9.224, 2.836, 4.424], [3.612, 10.166, 8.152], [3.605, 4.669, 0.288], [1.528, 9.13, 9.374], [6.893, 10.044, 5.112], [1.996, 4.088, 4.598], [5.732, 1.33, 6.125], [7.698, 4.2, 8.835], [0.598, 1.737, 0.603], [1.661, 6.615, 9.631], [7.682, 2.88, 2.205], [6.294, 2.318, 8.434], [10.044, 3.362, 0.113], [2.412, 1.154, 2.978], [4.584, 3.738, 6.853], [7.57, 2.478, 10.486], [2.336, 0.521, 10.128], [0.801, 5.577, 3.185], [6.049, 6.863, 10.915], [0.372, 5.227, 6.241], [10.84, 10.649, 10.455], [4.034, 9.639, 5.674], [9.474, 3.012, 7.077], [7.068, 3.62, 6.295], [3.002, 5.435, 6.64], [6.734, 0.61, 1.024], [7.452, 7.005, 2.133], [10.682, 5.843, 0.334], [6.335, 8.446, 8.872], [2.984, 9.596, 3.294], [8.296, 0.914, 6.042]], "Si": [[7.765, 1.846, 0.875], [3.991, 1.318, 2.61], [5.462, 8.189, 10.2], [10.314, 5.949, 7.171], [1.113, 0.285, 0.102], [9.566, 4.748, 0.691], [1.832, 10.657, 2.86], [4.192, 4.409, 1.78], [5.867, 2.729, 6.955], [6.881, 0.18, 6.228], [5.408, 11.027, 0.315], [8.463, 3.717, 3.332], [9.469, 1.984, 5.83], [3.56, 0.445, 9.072], [6.742, 6.02, 1.045], [2.921, 9.519, 6.838], [9.631, 8.888, 6.971], [0.068, 6.506, 9.941], [8.05, 6.642, 3.586], [1.786, 4.466, 6.165], [10.973, 9.381, 9.496], [2.523, 7.88, 9.046], [4.194, 4.315, 9.846], [0.248, 10.658, 5.406], [8.238, 4.083, 7.337], [4.345, 9.916, 4.106]]}}, "run_times": ["melt and quench on the learned potential PET-MAD-S 1.6, 6 runs (98 atoms): 2,999 to 7,248 s each on 4 vCPUs (AMD EPYC, Intel Xeon).", "r²SCAN+rVV10 relaxation in VASP, 6 runs (98 atoms): 194 to 592 s each on 16 vCPUs (AMD EPYC, Intel Xeon).", "r²SCAN response to a field in VASP, 4 runs (98 atoms): 731 to 890 s each on 16 vCPUs (Intel Xeon).", "r²SCAN response to a field in VASP (again, by damped steps, as the Born charges had missed their sum rule), 2 runs (98 atoms): 1,344 to 1,503 s each on 16 vCPUs (AMD EPYC, Intel Xeon).", "r²SCAN+rVV10 force constants in VASP, 4 runs (98 atoms): 401 to 591 s each on 16 vCPUs (AMD EPYC, Intel Xeon).", "r²SCAN+rVV10 elastic constants in VASP, 6 runs (98 atoms): 582 to 1,104 s each on 16 vCPUs (AMD EPYC, Intel Xeon).", "HSE06 levels in VASP, 4 runs (98 atoms): 85 to 225 s each on 16 vCPUs (AMD EPYC).", "r²SCAN optical spectrum in VASP, 4 runs (98 atoms): 361 to 467 s each on 16 vCPUs (AMD EPYC, Intel Xeon)."]}